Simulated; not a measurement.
{"formula": "ZrCoGa", "space_group": "P-62m", "property": "magnetic ground state among collinear orders", "method": {"name": "r²SCAN", "program": "dft", "known_error": "On metals of V to Ni other than oxides and halides in our tests, it told rightly whether a magnet has a net moment or is an antiferromagnet in 82 of 96, made strong magnets' net moments 14% too large on average, and gave moments to 13 of 22 that have no magnetic order. Its competing phases and elements may have used any of our builds. Put on one zero, their energies agreed within 0.13 meV per atom in nine of ten, but about one magnetic run in fifty ended in another state."}, "notes": ["The moments are spins alone, and a site's is that within a sphere whose radius is about 0.4 of its atom's shortest bond.", "A crystal with this formula and space group has been made, but this one began from another, predicted structure, and needn't have the same arrangement of atoms.", "r²SCAN puts the magnetic metals Cr, Fe and Co too low in energy beside many of their compounds, so one that has been made can seem unstable, most of all where that element is among its competing phases.", "Plain r²SCAN's moments in the antiferromagnetic metals that we tested were about right where the measured ones are large, but 1 to 2 μB too high where those are about 2 μB or less. Plain r²SCAN also gives moments, small or large, to many metals that have no magnetic order."], "caution": "Some of these results are doubtful; see the notes after them.", "values": {"magnetic_order": "antiferromagnetic", "kind_of_order_is_decided_in_this_method": true, "net_moment_μB_per_formula_unit": 0.0, "site_moments_μB": {"Co": [1.6, -1.6]}, "list_of_orders": [{"order": "the ground state's order (spins opposed in none of the Co–Co pairs at 3.11 Å, none at 3.45 Å and 2/3 at 4.51 Å)", "energy_meV_per_magnetic_atom": -18.8}, {"order": "parallel spins", "energy_meV_per_magnetic_atom": 0}, {"order": "spins opposed in 2/3 of the Co–Co pairs at 3.11 Å, none at 3.45 Å and 2/3 at 4.51 Å", "energy_meV_per_magnetic_atom": 4.4}, {"order": "spins opposed in none of the Co–Co pairs at 3.11 Å, all at 3.45 Å and none at 4.51 Å", "energy_meV_per_magnetic_atom": 6.7}]}, "structure": {"cell": {"a": 6.941, "c": 3.439}, "sites": [["Zr", "3f", 0.401, 0, 0], ["Co", "3g", 0.7392, 0, 0.5], ["Ga", "1a", 0, 0, 0], ["Ga", "2d", "1/3", "2/3", 0.5]], "relaxed_in": "r²SCAN", "starting_structure": "a calculated one from the Open Quantum Materials Database"}, "ground_state": {"method": "r²SCAN", "program": "dft", "energy_above_hull_meV_per_atom": 30}, "notes_on_the_results": {"notes": ["By their coarse meshes of k-points, the list's energies can be several meV off.", "Another structure of this formula, one from the Materials Project in space group P-62m too but with its atoms arranged differently, lies 25 meV per atom below the crystal.", "Spins are parallel out to 3.44 Å, and opposed in 2/3 of the Co–Co pairs at 4.51 Å and in none at 4.65 Å. The spins form (100) layers 1.6 to 2.9 Å apart, three up and three down.", "This is the lowest state found from 15 collinear starts. The list's distances and energies, per Co, are from rougher runs with fewer k-points, on the structure relaxed from parallel spins. With the two compared states relaxed and with the full k-points, this state lies 22 meV per Co below parallel spins. The list leaves out further states, from +11.9 up.", "By our own fit to the orders' energies, the couplings compete. So a non-collinear order, which this search leaves out, may be lower.", "In its magnetic order, a distortion shifts atoms by up to 0.02 Å, which is averaged out in the structure that is given."]}}